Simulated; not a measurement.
{"formula": "CaNi2P4", "space_group": "I4/mmm", "property": "relaxed structure and formation energy", "method": {"name": "r²SCAN", "program": "dft", "known_error": "On compounds other than oxides and halides in our tests, it missed measured formation enthalpies by 0.06 eV per atom and volumes by 1.6% on average. Its competing phases and elements may have used any of our builds. Put on one zero, their energies agreed within 0.13 meV per atom in nine of ten, but about one magnetic run in fifty ended in another state."}, "notes": ["A learned potential took the relaxation's first steps, and DFT finished it. No distortion of lower symmetry was looked for, except any that an order of spins or orbitals brings, so the crystal may be unstable against one.", "The hull is built from a list of measured and predicted phases of these elements, in the same method. Most of those were relaxed by a learned potential and then loosely by DFT, which in a few left the potential's cell as it was.", "In our tests the cohesive energies of 22 transition metals missed by 0.4 eV per atom on average, and a compound carries its elements' errors in proportion.", "The states at the Fermi level are averaged over about 0.1 eV.", "The formation energy is relative to fcc Ca, ferromagnetic fcc Ni and black P (measured enthalpies usually start from red P or else from white P, which lies higher)."], "values": {"formation_energy_eV_per_atom": -0.686, "energy_above_hull_meV_per_atom": 40, "cohesive_energy_eV_per_atom": 4.25, "band_gap_eV": 0.0, "states_at_fermi_level_per_eV_per_atom": 0.25, "unenhanced_sommerfeld_coefficient_mJ_per_K2_per_mol_of_atoms": 0.59, "density_g_per_cm3": 4.09, "volume_Å3_per_atom": 16.34, "magnetic_order": "none", "dimensions_of_bonding": 3, "is_polar": false, "nearest_neighbours_Å": {"Ni–P": 2.19, "Ca–P": 3.03}, "neighbours": {"Ca": "8 P at 3.03 Å", "Ni": "4 P at 2.19 Å and 2 Ni at 2.60 Å [NiP₄ tetrahedron]", "P": "2 Ni at 2.19 Å, 2 P at 2.20 Å and 2 Ca at 3.03 Å"}, "shortest_distances_of_other_pairs_Å": {"Ca–Ni": 3.56}, "lowest_mixture_of_other_formulas": [{"formula": "NiP2", "space_group": "Pnnm", "share_of_atoms": 0.476, "formation_energy_eV_per_atom": -0.436, "structure_is_by_analogy": true}, {"formula": "CaNi2P2", "space_group": "I4/mmm", "share_of_atoms": 0.318, "formation_energy_eV_per_atom": -0.927, "structure_is_from": "the Materials Project"}, {"formula": "Ca5P8", "space_group": "C2/m", "share_of_atoms": 0.206, "formation_energy_eV_per_atom": -1.081, "structure_is_from": "the Materials Project"}], "energy_above_that_mixture_meV_per_atom": 40}, "structure": {"cell": {"a": 6.628, "c": 5.207}, "sites": [["Ca", "2a", 0, 0, 0], ["Ni", "4d", 0, 0.5, 0.25], ["P", "8j", 0.2655, 0.5, 0]], "relaxed_in": "r²SCAN", "before_relaxation": {"source": "a calculated one from the Alexandria database", "space_group": "I4/mmm", "cell": {"a": 6.684, "c": 5.229}, "sites": [["Ca", "2a", 0, 0, 0], ["Ni", "4d", 0, 0.5, 0.25], ["P", "8j", 0.2668, 0.5, 0]]}}, "notes_on_the_results": {"notes": ["Through its 8 P, Ca shares faces with 2 Ca, and corners with 16 Ni. Through its 4 P, Ni shares edges with 2 Ni, and corners with 8 Ca.", "Another structure of this formula, one built by analogy with a form of SrNi₂P₄, in space group Fddd, lies 10 meV per atom below the crystal. That structure has a formation energy of −0.696 eV per atom and 16.1 Å³ per atom, and is listed with 14 atoms in its primitive cell. On its own mesh of k-points, that structure's gap is zero in r²SCAN.", "The NiP₂ in the mixture lies 20 meV per atom below a measured form, which is in space group C2/c (COD 1526196).", "The relaxed crystal is itself among the listed phases, one built by analogy with a form of BaNi₂P₄.", "No lower state came from starting with parallel spins.", "It has no gap, as the valence and conduction bands overlap, by at least 0.40 eV."]}, "run_times": {"relaxation_and_ground_state": ["The learned potential PET-OMat, first guess at the structure, which DFT may not use (7 atoms): 7 s on 4 vCPUs (AMD EPYC).", "r²SCAN single point, 5 runs (7 atoms): from 5 s (7×7×7 k-mesh, light settings) to 8 s (7×7×7 k-mesh, spin-polarised, light settings) on 4 vCPUs (AMD EPYC), summing to 32 s.", "r²SCAN relaxation (7 atoms, 7×7×7 k-mesh, 5 steps): 10 s on 4 vCPUs (AMD EPYC).", "r²SCAN single point with band energies, 3 runs (7 atoms, 360 k-points): from 6 s (bands at 9 k-points) to 12 s (bands at 216 k-points) on 4 vCPUs (AMD EPYC), summing to 25 s.", "r²SCAN single point with band energies (7 atoms, 360 k-points, bands at 575 k-points): 9 s on 16 vCPUs (AMD EPYC).", "Together these used 7.3 vCPU-minutes."]}}